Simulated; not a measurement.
{"formula": "Ca2MgMoN4", "space_group": "Pmn2_1", "property": "Seebeck coefficient against doping and temperature", "of": {"carriers": "electrons"}, "method": {"name": "Boltzmann equation at a constant relaxation time, on HSE06's bands with spin–orbit coupling, as our own script fitted them to its levels and r²SCAN's", "program": "The DFT code and BoltzTraP2 26.3.1", "known_error": "In our only tests with gaps over 1 eV in r²SCAN, on three oxides and TiCoSb, whose gaps reach 2.2 eV, it fell short of all 14 measured coefficients, typically by a third."}, "notes": ["BoltzTraP2 interpolated the bands from 187 k-points that symmetry leaves distinct, and misses further points near the edges by about 1 meV.", "Each mass is that of one parabolic band with as many electrons and the same conductivity or Seebeck coefficient.", "The values without an axis are for grains of all orientations side by side.", "While one sign of carrier conducts, the coefficient depends on how the relaxation time changes with energy, and not on its length. The second set of values has scattering in proportion to the density of states, which in doped crystals missed measurements by more, nearly always falling short, and sometimes had the wrong sign.", "Doping only moves the Fermi level in the static crystal's bands, which is crude at 10²¹ per cm³. Phonon drag and polarons are left out, and whether the crystal can be so doped or so heated isn't calculated.", "The remaining notes are on the crystal's structure and ground state.", "The gap in r²SCAN is typically 20 to 30% too narrow, by our tests."], "caution": "Some of these results are doubtful; see the notes after them.", "structure": {"cell": {"a": 7.074, "b": 6.424, "c": 5.386}, "sites": [["Ca", "4b", 0.2469, 0.1761, 0], ["Mg", "2a", 0, 0.3477, 0.4823], ["Mo", "2a", 0, 0.6615, 0.973], ["N", "2a", 0, 0.3949, 0.1008], ["N", "2a", 0, 0.6385, 0.635], ["N", "4b", 0.2274, 0.8066, 0.0479]], "relaxed_in": "r²SCAN", "starting_structure": "a calculated one from the Alexandria database"}, "values": {"net_doping_per_cm3": [1e+18, 1e+19, 1e+20, 1e+21], "seebeck_coefficient_microvolt_per_K": {"300 K": [-650, -452, -255, -91], "600 K": [-728, -530, -333, -145], "900 K": [-769, -571, -373, -179]}, "seebeck_coefficient_with_scattering_by_density_of_states_microvolt_per_K": {"300 K": [-616, -418, -225, -59], "600 K": [-692, -494, -297, -115], "900 K": [-733, -535, -337, -145]}, "seebeck_coefficient_by_axis_microvolt_per_K": {"a": {"300 K": [-638, -440, -243, -80], "600 K": [-713, -514, -317, -132], "900 K": [-753, -555, -357, -163]}, "b": {"300 K": [-659, -461, -265, -95], "600 K": [-731, -533, -335, -140], "900 K": [-764, -566, -368, -170]}, "c": {"300 K": [-673, -474, -278, -107], "600 K": [-757, -559, -361, -172], "900 K": [-800, -602, -403, -208]}}, "conductivity_over_relaxation_time_1e18_per_ohm_m_s": {"300 K": [0.013, 0.13, 1.3, 13], "600 K": [0.013, 0.13, 1.2, 12], "900 K": [0.012, 0.12, 1.2, 11]}, "conductivity_over_relaxation_time_by_axis_1e18_per_ohm_m_s": {"a": {"300 K": [0.022, 0.22, 2.2, 18], "600 K": [0.019, 0.19, 1.9, 17], "900 K": [0.017, 0.17, 1.6, 15]}, "b": {"300 K": [0.0088, 0.088, 0.89, 9.5], "600 K": [0.0089, 0.089, 0.9, 8.8], "900 K": [0.0083, 0.083, 0.82, 7.8]}, "c": {"300 K": [0.0081, 0.081, 0.83, 9.8], "600 K": [0.0095, 0.095, 0.96, 10], "900 K": [0.01, 0.1, 1.0, 11]}}, "fermi_level_above_the_conduction_band_bottom_eV": {"300 K": [-0.13, -0.07, -0.01, 0.1], "600 K": [-0.32, -0.2, -0.08, 0.08], "900 K": [-0.52, -0.34, -0.16, 0.05]}, "conductivity_mass_in_electron_masses": {"300 K": [2.1, 2.1, 2.2, 2.2], "600 K": [2.2, 2.2, 2.3, 2.3], "900 K": [2.4, 2.4, 2.4, 2.5]}, "seebeck_mass_in_electron_masses": {"300 K": [3.4, 3.4, 3.3, 3.2], "600 K": [3.1, 3.1, 3.1, 2.9], "900 K": [2.8, 2.8, 2.8, 2.7]}, "highest_power_factor_over_relaxation_time_1e10_W_per_m_K2_s": {"300 K": 11, "600 K": 26, "900 K": 36}, "doping_at_that_power_factor_per_cm3": {"300 K": 4e+20, "600 K": 8e+20, "900 K": 1e+21}, "seebeck_coefficient_at_that_power_factor_microvolt_per_K": {"300 K": -145, "600 K": -160, "900 K": -179}, "gap_of_these_bands_eV": 3.58}, "ground_state": {"method": "r²SCAN", "program": "dft", "energy_above_hull_meV_per_atom": 35, "magnetic_order": "none"}, "notes_on_the_results": {"notes": ["The bands are r²SCAN's, corrected by a fit to HSE06's own levels at 38 k-points. Near the edges the fit misses a point that is left out of it by about 7 meV, on average.", "The bands have a gap of 3.58 eV, against a gap of 2.85 eV in r²SCAN with spin–orbit coupling.", "Within 0.3 eV of their bottom, the conduction bands have minima at a point near k = (0, 0.32, 0) (one valley, in one spin–orbit branch), at the zone-boundary point k = (0, 0.5, 0) (one valley, in one spin–orbit branch, 0.01 eV higher), at the zone-boundary point k = (0, 0.5, 0) (one valley, 0.25 eV higher) and at a point near k = (0, 0.12, 0) (2 valleys, in one spin–orbit branch, 0.28 eV higher). Here k is in the reciprocal axes of the conventional cell. Valleys with a barrier of under 15 meV between them count as one. Where the coupling parts the spins, a valley that is named for a point may lie beside it.", "The highest power factor is sought among the dopings of 10¹⁷ to 10²¹ per cm³ that give the coefficient the carriers' own sign, and leave the Fermi level within 0.5 eV of the gap. At 900 K it is still rising at one of those limits."]}, "run_times": {"this_property": ["r²SCAN+SOC single point with band energies, 7 runs (16 atoms, 48 k-points): from 9 s (bands at 8 k-points) to 88 s (bands at 70 k-points) on 16 vCPUs, summing to 4.4 min.", "Gaussian-process model of a hybrid's correction to the bands, 3 runs: 1 to 2 s each on 4 vCPUs (AMD EPYC), summing to 5 s.", "HSE06+SOC single point with band energies, 3 runs (16 atoms, 3×3×3 k-mesh, light settings): from 72 s (bands at 9 k-points) to 4.5 min (bands at 12 k-points) on 16 vCPUs, summing to 9.1 min.", "BoltzTraP2, band interpolation and Boltzmann transport (16 atoms, 30 bands, 187 irreducible k-points): 8 s on 4 vCPUs (AMD EPYC).", "BoltzTraP2, band interpolation and search for valleys (16 atoms, 30 bands, 187 irreducible k-points): 3 s on 4 vCPUs (AMD EPYC).", "Together these used 3.6 vCPU-hours."]}}